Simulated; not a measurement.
{"property": "formation energy and charge levels of a defect in a 2D semiconductor or insulator", "host": "monolayer InSe (GaSe type)", "formula": "InSe", "defect": "an adatom of Sc", "symbol": "Sc_ad", "series": ["Adatoms on monolayer InSe, with what is put in changing", "Monolayers with Sc as an adatom, with the host changing"], "method": "Plane-wave PAW DFT in our DFT code, on a free-standing monolayer that repeats only in its plane, with no symmetry and no vibrations. r²SCAN+rVV10 made 102 rough relaxations in a cell of 36 sites at one k-point, from different sites, remade bonds, random moves and net spins, and from the lowest neutral shapes among 120 relaxations in a learned potential. The search had no starts from the learned potential PET-MAD. In 3,051 other cases its starts gave a neutral form over 0.1 eV (4% of a typical gap) below the other first starts' in 1.0%, and such a form of another defect in 2.4%. That test covered only neutral states. r²SCAN+rVV10 relaxed the lowest few at each charge in the main cell of 144 sites at Γ, and HSE06, which has no dispersion here, relaxed the lowest few of those, and each charge's shape at the next. r²SCAN+rVV10 also tried HSE06's lowest. rev-vdW-DF2 relaxed only r²SCAN+rVV10's lowest, or failing that HSE06's. Each of these three functionals has its own lattice, which is held. Forces were brought under 0.025 eV/Å. The charges from −2 to +2 were tried. The screened hybrid is a single point on HSE06's structure. It is r²SCAN with a share of exact exchange that follows the sheet's calculated screening, from 14% at short range to 100% at long range. Spin–orbit coupling is only in the values that name it, which are single points with any moment along the normal. Each listed charge's lowest state in the main cell was tested by our DFT code's search for lower electronic states. A charged cell is corrected to a lone defect by our own form of the dielectric-slab correction (after Komsa and others, Phys. Rev. X 4, 031044), with r²SCAN+rVV10's static polarisabilities and the far atoms' potentials.", "lab_check_and_known_error": "This kind missed its lab check for levels, sites and ionisation energies, and passed it for the type of doping. The levels were measured by tunnelling in Mo and W dichalcogenides on substrates, while these sheets are free, and are themselves uncertain by 0.1 to 0.35 eV. With spin–orbit shifts added, HSE06's one-electron levels missed 21 measured depths by 0.30 eV on average (14% of the gap, against a mark of 10%), mostly by being shallower, and ordered 87% of clearly different pairs rightly. Its charge transition levels missed 12 by 0.29 eV (15%), the screened hybrid's by 0.27 (14%), and both ordered only 55% rightly. HSE06 had the measured type of doping in 24 of 26 cases, and the site, shape or spin in 10 of 14, some of them measured on thicker crystals, and two hosts' ionisation energies missed by 3% on average. Before doubtful measurements were set aside those were 25 of 29, 10 of 15 and, for three hosts, 6%. No formation energy was checked against a measurement. In r²SCAN+rVV10, and mostly in Mo and W dichalcogenides, a cell about twice as large moved formation energies and levels by 0.02 eV on average (under 1% of the mean energy or gap), though a shallow carrier's can move by 0.2. In that functional VASP repeated 49 formation energies to 0.02 eV on average (0.7% of their mean size), and 99 levels to under 0.01 eV (0.3% of the gap). In 59 cases from across this kind, a search with three times the starts found an HSE06 state that was over 0.1 eV lower (4% of a typical gap) at 10 of 195 charges, by up to 0.85 eV, though at none in a Mo or W dichalcogenide.", "definitions": "A defect counts as named while its guests stay near their sites and no other atom leaves its own by most of a bond. Other defects of the same atoms, such as swaps, weren't searched in full. Charge transition levels are thermodynamic, between the lowest shapes and spins found at each charge, and include the weakly screened energy of charging a sheet in vacuum. Of the band gaps, only the screened hybrid's and G₀W₀'s have that energy too, so a level just beyond another method's edge (a negative depth) can be inside a free sheet's gap. The screened hybrid's depths can be a few tenths of an eV too large, as its gap is mostly wider than G₀W₀'s and lacks spin–orbit coupling. A substrate or a dielectric would narrow the gap, and make donors and acceptors shallower. A carrier spreads over the cell if its mean weight on the outer half of the atoms is over 60% of that on all. A charge that is only such a carrier isn't counted, and a method that doesn't hold a charge has no value for its levels. A defect that is positive at mid-gap acts as a donor, and one that is negative as an acceptor, while a neutral one may still be a deep trap. There two charges are given where a level lies within 0.1 eV, and a neutral defect's spread carrier counts as given up. The screening length is 2π times the in-plane polarisability. One-electron levels are Kohn–Sham eigenvalues above that method's valence band, aligned by the far atoms with no charge correction. They're among the ten bands on either side of the last filled one, less those that spread over the cell. Without spin or spin–orbit coupling each holds two electrons. HSE06's solid reservoirs have r²SCAN+rVV10's cells, which are scaled to its own minimum unless they hold layers, chains or molecules. In a limit that is rich in one of the host's elements, the monolayer sets the other's, and no further compound is considered. A method in which the monolayer is unstable against its elements has no such limits. Heights count from the bent sheet, and nearest atoms are in Å from the defect's middle, with z along the normal. Moments are Hirshfeld's. A small v is a vacancy.", "notes": ["Sc_ad(+1) is counted, in r²SCAN+rVV10 and the runs that start from it, with another shape. There: One Sc lies 0.85 Å beyond the sheet's outer plane of atoms, in a hollow, with 3 Se at 2.56 and 2.60 (×2) Å and 1 In at 2.71 Å. Of the host's atoms, these have drawn apart: In–Se from 2.64 to 3.77 Å. The sheet bends by 0.2 Å across the cell.", "At the charge 0 the atoms ended as another defect than HSE06's, or didn't settle, in rev-vdW-DF2, so those values are left out.", "In r²SCAN+rVV10 the level to the charge -2 lies well inside the conduction band, and isn't listed.", "The charge +3 wasn't tried, and may be stable too."], "host_values": {"lattice_constants_Å": {"HSE06": [4.039], "r²SCAN+rVV10": [4.007], "rev-vdW-DF2": [4.049]}, "bonds_in_HSE06_Å": {"In–Se": [2.65], "In–In": [2.8]}, "band_gap_eV": {"HSE06": 2.27, "screened hybrid": 3.18, "r²SCAN+rVV10": 2.07, "rev-vdW-DF2": 1.46, "r²SCAN+rVV10 with spin–orbit coupling": 2.05, "G₀W₀ from r²SCAN, on HSE06's structure": 3.02}, "valence_band_from_the_vacuum_eV": {"HSE06": -6.43, "screened hybrid": -6.95, "r²SCAN+rVV10": -6.27, "rev-vdW-DF2": -6.16, "r²SCAN+rVV10 with spin–orbit coupling": -6.24}, "static_screening_length_in_r²SCAN+rVV10_Å": 40.1, "carriers_trapped_by_the_perfect_sheet": {"about": "In the same cells and methods, the sheet with no defect was searched for a pair of holes or of electrons that traps itself, from joined atoms and broken bonds, and in HSE06 for a single carrier, from a few distortions. A positive depth means that they are lower trapped than in the band, and a negative one that the state is metastable. No barrier to trapping was calculated, and none of this was checked against a measurement.", "states": [{"carriers": "a hole", "structure_in_HSE06": "No bond is made or broken. The largest moment is 0.09 μB, on Se.", "transition": "(+1/0)", "above_the_valence_band_eV": {"HSE06": -0.24, "screened hybrid": 0.2}}, {"carriers": "two holes", "structure_in_HSE06": "One In lies 1.09 Å outwards from a site of In, with 3 Se at 2.52 Å. One In lies 1.09 Å outwards from a site of In, with 3 Se at 2.52 Å. Those two sites are 2.80 Å apart, one above the other.", "transition": "(+2/0)", "above_the_valence_band_eV": {"HSE06": -0.41, "screened hybrid": -0.05, "r²SCAN+rVV10": -0.74}}]}, "formation_energy_eV_per_formula_unit": {"HSE06": -1.29, "r²SCAN+rVV10": -1.2, "rev-vdW-DF2": -0.89}}, "formation_energy_when_neutral_eV": {"caution": "Some of these results are doubtful; see the notes after them.", "from hcp Sc": {"HSE06": 0.96, "r²SCAN+rVV10": 0.96}, "notes_on_the_results": {"caution": ["In HSE06 the neutral adatom has moved one of the sheet's atoms 1.4 Å off its site, so this isn't a plain adatom's value."]}}, "energy_released_as_the_free_neutral_atom_joins_the_sheet_eV": {"HSE06": 2.58, "r²SCAN+rVV10": 3.2}, "charge_with_the_Fermi_level_at_mid_gap": {"HSE06": "+1", "screened hybrid": "+1", "r²SCAN+rVV10": "+1"}, "charges_stable_within_the_gap": {"HSE06": [2, 1, 0, -1], "screened hybrid": [2, 1, 0, -1]}, "charge_transition_levels": [{"transition": "(+2/+1)", "caution": "Some of these results are doubtful; see the notes after them.", "from_the_vacuum_eV": {"HSE06": -5.99, "screened hybrid": -6.03, "r²SCAN+rVV10": -6.15, "rev-vdW-DF2": -6.43, "r²SCAN+rVV10 with spin–orbit coupling": -6.15}, "above_the_valence_band_eV": {"HSE06": 0.44, "screened hybrid": 0.92, "r²SCAN+rVV10": 0.12, "rev-vdW-DF2": -0.27, "r²SCAN+rVV10 with spin–orbit coupling": 0.09}, "below_the_conduction_band_eV": {"HSE06": 1.83, "screened hybrid": 2.26, "r²SCAN+rVV10": 1.95, "rev-vdW-DF2": 1.73, "r²SCAN+rVV10 with spin–orbit coupling": 1.95}, "notes_on_the_results": {"caution": ["At the charge +1, r²SCAN+rVV10 has another shape or spin than HSE06, and rev-vdW-DF2 starts from that."]}}, {"transition": "(+1/0)", "caution": "Some of these results are doubtful; see the notes after them.", "from_the_vacuum_eV": {"HSE06": -4.88, "screened hybrid": -4.96, "r²SCAN+rVV10": -4.93, "r²SCAN+rVV10 with spin–orbit coupling": -4.93}, "above_the_valence_band_eV": {"HSE06": 1.56, "screened hybrid": 1.98, "r²SCAN+rVV10": 1.34, "r²SCAN+rVV10 with spin–orbit coupling": 1.31}, "below_the_conduction_band_eV": {"HSE06": 0.71, "screened hybrid": 1.2, "r²SCAN+rVV10": 0.73, "r²SCAN+rVV10 with spin–orbit coupling": 0.73}, "notes_on_the_results": {"caution": ["In HSE06 the neutral adatom has moved one of the sheet's atoms 1.4 Å off its site, so this level may join two forms. At the charge +1, r²SCAN+rVV10 has another shape or spin than HSE06, and rev-vdW-DF2 starts from that."]}}, {"transition": "(0/-1)", "caution": "Some of these results are doubtful; see the notes after them.", "from_the_vacuum_eV": {"HSE06": -4.39, "screened hybrid": -4.43, "r²SCAN+rVV10": -4.52, "r²SCAN+rVV10 with spin–orbit coupling": -4.52}, "above_the_valence_band_eV": {"HSE06": 2.04, "screened hybrid": 2.52, "r²SCAN+rVV10": 1.75, "r²SCAN+rVV10 with spin–orbit coupling": 1.72}, "below_the_conduction_band_eV": {"HSE06": 0.23, "screened hybrid": 0.66, "r²SCAN+rVV10": 0.32, "r²SCAN+rVV10 with spin–orbit coupling": 0.33}, "notes_on_the_results": {"caution": ["In HSE06 the neutral adatom has moved one of the sheet's atoms 1.4 Å off its site, so this isn't a plain adatom's value. At the charge -1 the same atoms were 0.4 eV lower as another defect, in r²SCAN+rVV10's rough search, which isn't counted."]}}], "agreement_of_the_methods": "HSE06 and r²SCAN+rVV10 agree on the sign of the formation energy from the elements, and span 0.00 eV, or 0% of the largest. HSE06, screened hybrid and r²SCAN+rVV10 agree on its charge at mid-gap. From the vacuum, the 4 functionals' (+2/+1) levels span 0.44 eV, or 19% of HSE06's gap. From the vacuum, the 3 functionals' (+1/0) levels span 0.08 eV, or 4% of HSE06's gap. From the vacuum, the 3 functionals' (0/-1) levels span 0.13 eV, or 6% of HSE06's gap.", "states": [{"charge": 2, "method": "HSE06", "net_spin_μB": 1, "structure": "One Sc lies 1.27 Å beyond the sheet's outer plane of atoms, in a hollow, with 3 Se at 2.65 Å and 3 In at 3.57 Å.", "largest_moments_μB": ["Sc 0.92"], "Bader_charges_e": ["Sc +1.43"], "one_electron_levels_in_the_gap_eV": {"HSE06": ["0.72: up, filled, 84% on Sc, 12% on Se"], "r²SCAN+rVV10 with spin–orbit coupling": ["1.25: filled"]}, "charge_correction_eV": 2.89, "nearest_atoms": ["Sc 0.00 0.00 3.80", "Se 2.00 1.15 2.50", "Se -0.01 -2.31 2.51", "Se -2.01 1.15 2.51", "In 2.10 -1.22 1.19", "In -0.01 2.44 1.19", "In -2.12 -1.22 1.19"], "next_states_found": [{"higher_by_eV": {"HSE06": 0.19}, "net_spin_μB": 1, "structure": "One Sc lies 1.33 Å beyond the sheet's outer plane of atoms, in line with a site of In along the normal, with 3 Se at 2.66 Å and 1 In at 2.91 Å."}]}, {"charge": 1, "method": "HSE06", "net_spin_μB": 0, "structure": "One Sc lies 0.70 Å beyond the sheet's outer plane of atoms, in a hollow, with 3 Se at 2.56 (×2) and 2.64 Å and 3 In at 2.80, 3.34 and 3.37 Å. Of the host's atoms, these have drawn apart: In–Se from 2.65 to 3.31 Å and In–Se from 2.65 to 3.44 Å.", "Bader_charges_e": ["Sc +1.60"], "one_electron_levels_in_the_gap_eV": {"HSE06": ["0.55: filled, 40% on In, 34% on Se, 26% on Sc"], "r²SCAN+rVV10 with spin–orbit coupling": ["0.51 (×2): filled", "1.95 (×2): empty"]}, "charge_correction_eV": 0.74, "nearest_atoms": ["Sc 0.00 0.00 3.33", "Se 1.70 1.90 3.12", "Se -0.74 -2.43 3.03", "Se -2.20 1.25 2.58", "In 1.47 -0.88 1.12", "In -0.19 2.71 1.39", "In -2.46 -1.21 1.37"], "next_states_found": [{"higher_by_eV": {"HSE06": 0.0}, "net_spin_μB": 0, "structure": "One Sc lies 0.83 Å beyond the sheet's outer plane of atoms, in line with a site of In along the normal, with 3 Se at 2.57 and 2.61 (×2) Å and 1 In at 2.70 Å. Of the host's atoms, these have drawn apart: In–Se from 2.65 to 3.10 Å and In–Se from 2.65 to 3.77 Å. The sheet bends by 0.2 Å across the cell."}, {"higher_by_eV": {"HSE06": 0.75}, "net_spin_μB": 2, "structure": "One Sc lies 1.26 Å beyond the sheet's outer plane of atoms, in a hollow, with 3 Se at 2.65 Å and 3 In at 3.56 Å."}]}, {"charge": 0, "method": "HSE06", "net_spin_μB": 1, "structure": "One In lies 0.94 Å inwards and 1.04 Å sideways from a site of In, with 3 In at 2.73, 3.31 and 3.34 Å and 1 Sc at 2.79 Å. From it, that site's other neighbours are 3 Se at 3.31, 3.70 and 4.23 Å. One Sc lies 1.71 Å outwards and 0.19 Å sideways from a site of In, with 3 Se at 2.60 (×2) and 2.62 Å and 1 In at 2.79 Å.", "largest_moments_μB": ["Sc 0.36", "In 0.28"], "Bader_charges_e": ["In -0.06", "Sc +1.59"], "one_electron_levels_in_the_gap_eV": {"HSE06": ["0.67: up, filled, 40% on In, 33% on Se, 27% on Sc", "1.36: up, filled, 57% on In, 27% on Se, 16% on Sc", "0.96: down, filled, 48% on In, 40% on Se, 12% on Sc"], "r²SCAN+rVV10 with spin–orbit coupling": ["0.70: filled", "0.89: filled", "1.24: filled", "1.96: empty"]}, "nearest_atoms": ["In -0.58 0.29 0.41", "Sc 0.26 -0.05 3.05", "Se 0.39 2.54 3.19", "Se 2.45 -1.45 2.80", "Se -1.87 -1.57 2.83", "In 0.35 -0.46 -2.04", "In -1.61 3.24 1.53", "In -3.72 -0.26 1.40", "In -1.60 3.21 -1.32", "In -3.61 -0.30 -1.45", "Se 0.33 2.19 -2.82", "In 2.31 -3.67 1.33", "In 4.31 -0.23 1.36", "In 2.30 3.28 1.48", "In -1.71 -3.74 1.29"], "next_states_found": [{"higher_by_eV": {"HSE06": 0.12}, "net_spin_μB": 1, "structure": "One Se lies 1.48 Å outwards and 0.65 Å sideways from a site of Se, with 1 Sc at 2.47 Å and 1 In at 2.62 Å. From it, that site's other neighbours are 2 In at 3.90 Å. One Sc lies 0.72 Å beyond the sheet's outer plane of atoms, with 3 Se at 2.47 and 2.76 (×2) Å and 3 In at 2.90 (×2) and 3.67 Å. The sheet bends by 0.2 Å across the cell."}, {"higher_by_eV": {"HSE06": 0.32}, "net_spin_μB": 1, "structure": "One Sc lies 0.70 Å beyond the sheet's outer plane of atoms, in a hollow, with 3 Se at 2.55 (×2) and 2.63 Å and 3 In at 2.80, 3.34 and 3.37 Å. Of the host's atoms, these have drawn apart: In–Se from 2.65 to 3.34 Å and In–Se from 2.65 to 3.44 Å."}]}, {"charge": -1, "method": "HSE06", "net_spin_μB": 0, "structure": "One Se lies 1.85 Å outwards and 0.63 Å sideways from a site of Se, with 1 Sc at 2.42 Å and 1 In at 2.69 Å. From it, that site's other neighbours are 2 In at 4.12 Å. One Sc lies 0.62 Å beyond the sheet's outer plane of atoms, with 3 Se at 2.42 and 2.82 (×2) Å and 4 In at 2.91 (×2), 3.24 and 3.73 Å. Of the host's atoms, these have drawn together: In–In from 4.04 to 3.21 Å (×2). The sheet bends by 0.2 Å across the cell.", "Bader_charges_e": ["Se -0.96", "Sc +1.58"], "one_electron_levels_in_the_gap_eV": {"HSE06": ["0.17: filled, 66% on Se, 33% on In", "0.21: filled, 63% on Se, 36% on In", "0.83: filled, 44% on Se, 43% on In, 13% on Sc", "1.22: filled, 47% on In, 34% on Se, 18% on Sc"], "r²SCAN+rVV10 with spin–orbit coupling": ["0.07 (×2): filled", "0.20 (×2): filled", "0.24 (×2): filled", "0.79 (×2): filled", "1.17 (×2): filled"]}, "charge_correction_eV": 0.7, "nearest_atoms": ["Se 0.00 -0.89 4.50", "Sc 0.00 1.15 3.19", "In -0.01 -1.85 1.98", "In 2.01 0.52 1.19", "In -2.01 0.52 1.19", "Se 1.95 3.09 2.56", "Se -1.95 3.09 2.56", "In 0.00 4.34 1.26", "Se 2.04 -3.65 2.71", "Se -2.05 -3.65 2.72"], "next_states_found": [{"higher_by_eV": {"HSE06": 0.18}, "net_spin_μB": 0, "structure": "One In lies 1.39 Å inwards and 1.26 Å sideways from a site of In, with 4 In at 2.73, 2.91, 3.37 and 3.40 Å and 1 Sc at 2.82 Å. From it, that site's other neighbours are 3 Se at 3.35, 4.04 and 4.55 Å. One Sc lies 1.23 Å outwards and 0.24 Å sideways from a site of In, with 3 Se at 2.56, 2.58 and 2.61 Å and 1 In at 2.82 Å. The sheet bends by 0.2 Å across the cell."}]}], "lowest_neutral_shapes_of_the_search": [{"method": "r²SCAN+rVV10, roughly, in the small cell", "above_the_lowest_eV": 0.0, "net_spin_μB": 1, "structure": "One Se lies 0.91 Å outwards and 0.64 Å sideways from a site of Se, with 1 Sc at 2.56 Å and 2 In at 2.66 and 2.85 Å. From it, that site's other neighbours are 1 In at 3.86 Å. One Sc lies 0.66 Å beyond the sheet's outer plane of atoms, in a hollow, with 3 Se at 2.56, 2.61 and 2.64 Å and 1 In at 2.73 Å. Of the host's atoms, these have drawn together: In–In from 4.01 to 3.06 Å. Of the host's atoms, these have drawn apart: In–Se from 2.64 to 3.94 Å."}, {"method": "r²SCAN+rVV10, roughly, in the small cell", "above_the_lowest_eV": 0.03, "net_spin_μB": 1, "structure": "One Se lies 1.27 Å outwards and 0.86 Å sideways from a site of Se, with 1 Sc at 2.48 Å and 1 In at 2.62 Å. From it, that site's other neighbours are 2 In at 3.40 and 3.96 Å. One Sc lies 0.75 Å beyond the sheet's outer plane of atoms, with 3 Se at 2.48, 2.70 and 2.75 Å and 3 In at 2.84, 2.92 and 3.65 Å."}, {"method": "r²SCAN+rVV10, roughly, in the small cell", "above_the_lowest_eV": 0.05, "net_spin_μB": 1, "structure": "One Se lies 1.00 Å outwards and 0.72 Å sideways from a site of Se, with 1 Sc at 2.51 Å and 2 In at 2.73 and 2.86 Å. From it, that site's other neighbours are 1 In at 3.58 Å. One Sc lies 0.82 Å beyond the sheet's outer plane of atoms, in a hollow, with 3 Se at 2.51, 2.57 and 2.64 Å and 3 In at 2.87, 3.21 and 3.39 Å. Around a taken site of Se, In–In has closed from 4.01 to 3.33 Å. Of the host's atoms, these have drawn apart: In–Se from 2.64 to 3.36 Å."}, {"method": "r²SCAN+rVV10, roughly, in the small cell", "above_the_lowest_eV": 0.06, "net_spin_μB": 1, "structure": "One In lies 0.95 Å inwards and 0.98 Å sideways from a site of In, with 3 In at 2.72, 3.31 and 3.38 Å and 1 Sc at 2.77 Å. From it, that site's other neighbours are 3 Se at 3.23, 3.78 and 4.19 Å. One Sc lies 1.71 Å outwards and 0.29 Å sideways from a site of In, with 3 Se at 2.58 (×2) and 2.60 Å and 1 In at 2.77 Å."}], "run_times": ["r²SCAN+rVV10 single point in our DFT code (36 atoms): 12 s on 4 vCPUs (AMD EPYC).", "r²SCAN+rVV10 rough relaxations of the search, up to eight in turn, in our DFT code, 18 runs (37 atoms): 166 to 9,852 s each on 4 vCPUs (AMD EPYC 9755).", "relaxations with a learned potential, and not DFT (37 atoms): 7 s on one shared H100.", "r²SCAN+rVV10 single point in our DFT code, 6 runs (144 to 145 atoms): 79 to 514 s each on 16 vCPUs (AMD EPYC, AMD EPYC 9755).", "r²SCAN+rVV10 relaxation in our DFT code, 14 runs (145 atoms): 261 to 1,588 s each on 16 vCPUs (AMD EPYC 9755).", "HSE06 single point in our DFT code (144 atoms): 15 s on one H200.", "HSE06 relaxation in our DFT code, 15 runs (145 atoms): 17 to 74 s each on one H100.", "HSE06 search for a lower electronic state in our DFT code, 5 runs (145 atoms): 53 to 83 s each on one H100.", "r²SCAN+rVV10 search for a lower electronic state in our DFT code, 5 runs (145 atoms): 793 to 1,201 s each on 16 vCPUs (AMD EPYC 9755).", "screened hybrid single point in our DFT code (144 atoms): 53 s on one H200.", "screened hybrid single point with a search for a lower electronic state in our DFT code, 4 runs (145 atoms): 90 to 259 s each on one H100.", "rev-vdW-DF2 single point in our DFT code (144 atoms): 48 s on 16 vCPUs (AMD EPYC).", "rev-vdW-DF2 relaxation with a search for a lower electronic state in our DFT code, 4 runs (145 atoms): 286 to 1,732 s each on 16 vCPUs (AMD EPYC 9755).", "r²SCAN+rVV10 spin–orbit single point in our DFT code (144 atoms): 18 s on one H200.", "r²SCAN+rVV10 spin–orbit single point with a search for a lower electronic state in our DFT code, 4 runs (145 atoms): 28 to 74 s each on one H100.", "r²SCAN+rVV10 search for a lower electronic state in our DFT code, in which at least one calculation stopped for want of memory (145 atoms): 829 s on 16 vCPUs (AMD EPYC 9845).", "r²SCAN+rVV10 search for a lower electronic state in our DFT code (145 atoms): 27 s on one H100."]}